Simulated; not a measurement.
{"formula": "YMnGaO5", "space_group": "Pbam", "property": "electric field gradients and quadrupole couplings", "method": {"name": "r²SCAN+U (U = 1.7 eV on Mn)", "program": "dft", "known_error": "In our tests on 74 crystals, none a known magnet or with a U, 83 quadrupole couplings lay typically 10% from the measured ones, but small ones can be far off, and in four salts with nearly degenerate d orbitals Fe's Mössbauer splittings were mostly 1.6 to 3 times too large."}, "notes": ["The gradients are for atoms at rest. Vzz is the tensor's principal value of largest size. A coupling is the size of eQVzz/h, for the isotope's tabulated quadrupole moment Q (Stone, IAEA, INDC(NDS)-0833, 2021). A site's number counts its element's sites in the structure's order.", "The gradients are those of the magnetic state, whose order, uneven filling of the orbitals or slight distortion can give a site a gradient or an asymmetry that the structure's symmetry forbids. Where it makes a site's atoms differ, the largest is given. An NQR line leaves out the hyperfine field of that order, which would split it.", "The remaining notes are on the crystal's structure and ground state.", "In our tests on oxides, the gap in r²SCAN with a U missed measured ones by 0.5 eV on average, and was about as often too wide as too narrow.", "r²SCAN+U can choose the wrong magnetic order, or give one to a crystal that really has none."], "caution": "Some of these results are doubtful; see the notes after them.", "values": {"sites": {"Y": {"Vzz_1e21_V_per_m2": 4.39, "asymmetry": 0.96}, "Mn": {"Vzz_1e21_V_per_m2": -2.25, "asymmetry": 0.81, "isotope": "55Mn", "quadrupole_coupling_size_MHz": 18.0, "highest_NQR_line_MHz": 4.9}, "Ga": {"Vzz_1e21_V_per_m2": 6.24, "asymmetry": 0.07, "Vzz_axis": "towards a neighbouring O", "isotope": "69Ga", "quadrupole_coupling_size_MHz": 25.8, "highest_NQR_line_MHz": 12.9}, "O1": {"Vzz_1e21_V_per_m2": -3.38, "asymmetry": 0.15, "isotope": "17O", "quadrupole_coupling_size_MHz": 2.09, "highest_NQR_line_MHz": 0.624}, "O2": {"Vzz_1e21_V_per_m2": -5.82, "asymmetry": 0.59, "isotope": "17O", "quadrupole_coupling_size_MHz": 3.6, "highest_NQR_line_MHz": 1.02}, "O3": {"Vzz_1e21_V_per_m2": -10.4, "asymmetry": 0.23, "isotope": "17O", "quadrupole_coupling_size_MHz": 6.43, "highest_NQR_line_MHz": 1.91}, "O4": {"Vzz_1e21_V_per_m2": 6.57, "asymmetry": 0.35, "isotope": "17O", "quadrupole_coupling_size_MHz": 4.06, "highest_NQR_line_MHz": 1.19}}}, "structure": {"cell": {"a": 7.269, "b": 8.466, "c": 5.672}, "sites": [["Y", "4g", 0.1339, 0.3311, 0], ["Mn", "4e", 0, 0, 0.2516], ["Ga", "4h", 0.1081, 0.646, 0.5], ["O", "4f", 0, 0.5, 0.2719], ["O", "4g", 0.1604, 0.057, 0], ["O", "4h", 0.1508, 0.0697, 0.5], ["O", "8i", 0.106, 0.7948, 0.2438]], "relaxed_in": "r²SCAN+U (U = 1.7 eV on Mn)", "starting_structure": "a calculated one from the Materials Project"}, "ground_state": {"method": "r²SCAN+U", "program": "dft", "energy_above_hull_meV_per_atom": 0, "magnetic_order": "ferromagnetic", "kind_of_order_is_decided_in_this_method": false}, "notes_on_the_results": {"notes": ["Among the atoms of Ga, Vzz lies along 2 different directions.", "By Löwdin's projections, Ga's p orbital along the axis of Vzz holds 0.41 electrons, and the two across it 0.45 each on average. These counts move charge from anions to cations, so they compare only between sites with like neighbours, and to about 0.03 electron. In our tests an imbalance of under 0.2 electron followed the gradient poorly.", "Where the asymmetry is near 1, Vzz's sign and axis say little.", "The remaining notes are on the crystal's structure and ground state.", "The magnetic order is undecided, since the lowest states are too close to rank with confidence.", "The gap depends on the order: in r²SCAN+U and on the same k-points, another state, with opposed spins and no net moment, has a gap that is 0.26 eV wider."]}, "run_times": {"this_property": ["r²SCAN+U single point with electric field gradients (32 atoms, 128 k-points, spin-polarised): 50 s on 16 vCPUs (AMD EPYC).", "r²SCAN+U single point (32 atoms, 128 k-points, spin-polarised): 70 s on 16 vCPUs (AMD EPYC).", "Together these used 32 vCPU-minutes."]}}